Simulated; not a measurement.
{"formula": "Na3CoCr3Se8", "space_group": "R-3m", "property": "relaxed structure and formation energy", "method": {"name": "r²SCAN", "program": "dft", "known_error": "On magnetic metals in our tests, it missed measured formation enthalpies by 0.08 eV per atom and volumes by 2% on average. Its competing phases and elements may have used any of our builds. Put on one zero, their energies agreed within 0.13 meV per atom in nine of ten, but about one magnetic run in fifty ended in another state."}, "notes": ["A learned potential took the relaxation's first steps, and DFT finished it. No distortion of lower symmetry was looked for, except any that an order of spins or orbitals brings, so the crystal may be unstable against one.", "The hull is built from a list of measured and predicted phases of these elements, in the same method. Most of those were relaxed by a learned potential and then loosely by DFT, which in a few left the potential's cell as it was.", "In our tests the cohesive energies of 22 transition metals missed by 0.4 eV per atom on average, and a compound carries its elements' errors in proportion.", "The states at the Fermi level are averaged over about 0.1 eV.", "A label such as Se1 counts that element's sites, in the structure's order.", "Our list of phases has no other structure of this formula, so none was compared.", "Without a U, r²SCAN can turn an insulating sulfide or selenide with moments into a metal, as r²SCAN did GaV₄S₈ in our tests, though most such metals had no gap in HSE06 either.", "r²SCAN can give a metal moments that are too large, or that the real one lacks, and can choose the wrong order."], "caution": "Some of these results are doubtful; see the notes after them.", "structure": {"cell": {"a": 7.265, "c": 21.012}, "sites": [["Na", "9d", 0.5, 0, 0.5], ["Co", "3a", 0, 0, 0], ["Cr", "9e", 0.5, 0, 0], ["Se", "6c", 0, 0, 0.2659], ["Se", "18h", 0.1606, 0.8394, 0.0649]], "relaxed_in": "r²SCAN", "before_relaxation": {"source": "a calculated one from the Alexandria database", "space_group": "R-3m", "cell": {"a": 7.306, "c": 21.188}, "sites": [["Na", "9d", 0.5, 0, 0.5], ["Co", "3a", 0, 0, 0], ["Cr", "9e", 0.5, 0, 0], ["Se", "6c", 0, 0, 0.2669], ["Se", "18h", 0.1604, 0.8396, 0.0638]]}}, "values": {"formation_energy_eV_per_atom": -0.904, "energy_above_hull_meV_per_atom": 47, "cohesive_energy_eV_per_atom": 3.48, "band_gap_eV": 0.0, "states_at_fermi_level_per_eV_per_atom": 0.27, "unenhanced_sommerfeld_coefficient_mJ_per_K2_per_mol_of_atoms": 0.64, "density_g_per_cm3": 4.75, "volume_Å3_per_atom": 21.34, "magnetic_order": "ferromagnetic", "kind_of_order_is_decided_in_this_method": false, "net_moment_μB_per_formula_unit": 8.31, "dimensions_of_bonding": 3, "is_polar": false, "nearest_neighbours_Å": {"Co–Se": 2.44, "Cr–Se": 2.53, "Na–Se": 2.96}, "neighbours": {"Na": "6 Se (2 at 2.96 and 4 at 2.97 Å)", "Co": "6 Se at 2.44 Å [CoSe₆ octahedron]", "Cr": "6 Se at 2.53 Å [CrSe₆ octahedron, angles 84 to 96°]", "Se1": "3 Cr at 2.53 Å and 3 Na at 2.96 Å", "Se2": "1 Co at 2.44 Å, 2 Cr at 2.53 Å and 2 Na at 2.97 Å"}, "shortest_distances_of_other_pairs_Å": {"Na–Na": 3.63, "Co–Cr": 3.63, "Cr–Cr": 3.63}, "lowest_mixture_of_other_formulas": [{"formula": "NaCrSe2", "space_group": "R-3m", "share_of_atoms": 0.8, "formation_energy_eV_per_atom": -1.105, "structure_is_from": "the Materials Project"}, {"formula": "CoSe2", "space_group": "Pnnm", "share_of_atoms": 0.2, "formation_energy_eV_per_atom": -0.335, "structure_is_from": "the Materials Project"}], "energy_above_that_mixture_meV_per_atom": 47}, "notes_on_the_results": {"notes": ["Through its 6 Se, Na shares edges with 4 Na, 2 Co and 4 Cr, and corners with 6 Cr. Through its 6 Se, Co shares edges with 6 Na and 6 Cr. Through its 6 Se, Cr shares edges with 4 Na, 2 Co and 4 Cr, and corners with 6 Na.", "The formation energy is relative to bcc Na, ferromagnetic fcc Co (lower in r²SCAN than its usual form), antiferromagnetic bcc Cr and trigonal Se.", "The magnetic order is undecided, since the lowest states are too close to rank with confidence.", "Its Fermi level lies about 0.4 eV below a gap of about 0.8 eV, with 1 hole between them for every 15 atoms."]}, "run_times": {"relaxation_and_ground_state": ["The learned potential PET-OMat, first guess at the structure, which DFT may not use (15 atoms): 7 s on 4 vCPUs (Intel Xeon).", "r²SCAN single point, 2 runs (15 atoms): 9 s (196 k-points, light settings) and 12 s (50 k-points, spin-polarised) on 4 vCPUs (AMD EPYC).", "r²SCAN single point, 24 runs (spin-polarised): from 6 s (15 atoms, 200 k-points, light settings) to 5.8 min (60 atoms, 100 k-points) on 16 vCPUs, summing to 17 min.", "r²SCAN relaxation, 5 runs (spin-polarised): from 16 s (15 atoms, 5×5×5 k-mesh, 4 steps) to 6.6 min (60 atoms, 100 k-points, 5 steps) on 16 vCPUs, summing to 12 min.", "r²SCAN single point with band energies, 2 runs (15 atoms, 400 k-points, spin-polarised): 34 s (bands at 8 k-points) and 50 s (bands at 90 k-points) on 16 vCPUs (Intel Xeon).", "Together these used 8.2 vCPU-hours."]}}